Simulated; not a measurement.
{"formula": "Ag3VSe3S", "space_group": "R3m", "property": "Seebeck coefficient against doping and temperature", "of": {"carriers": "holes"}, "method": {"name": "Boltzmann equation at a constant relaxation time, on HSE06's bands with spin–orbit coupling, as our own script fitted them to its levels and r²SCAN's", "program": "The DFT code and BoltzTraP2 26.3.1", "known_error": "In our tests on 16 doped crystals with gaps under 1 eV in r²SCAN, it missed 66 measured coefficients by 20 μV/K in the median, and nine in ten by under 70."}, "notes": ["BoltzTraP2 interpolated the bands from 147 k-points that symmetry leaves distinct, and misses further points near the edges by about 3 meV.", "Each mass is that of one parabolic band with as many holes and the same conductivity or Seebeck coefficient.", "The values without an axis are for grains of all orientations side by side.", "While one sign of carrier conducts, the coefficient depends on how the relaxation time changes with energy, and not on its length. The second set of values has scattering in proportion to the density of states, which in doped crystals missed measurements by more, nearly always falling short, and sometimes had the wrong sign.", "Doping only moves the Fermi level in the static crystal's bands, which is crude at 10²¹ per cm³. Phonon drag and polarons are left out, and whether the crystal can be so doped or so heated isn't calculated.", "The remaining notes are on the crystal's structure and ground state.", "r²SCAN+rVV10 puts Cu's and Ag's filled d levels too high, so such a compound's gap is typically 0.6 to 1.1 eV too narrow, and can close."], "caution": "Some of these results are doubtful; see the notes after them.", "values": {"net_doping_per_cm3": [1e+18, 1e+19, 1e+20, 1e+21], "seebeck_coefficient_microvolt_per_K": {"300 K": [455, 266, 144, 67], "600 K": [626, 431, 257, 111], "900 K": [705, 508, 317, 141]}, "seebeck_coefficient_with_scattering_by_density_of_states_microvolt_per_K": {"300 K": [376, 182, 37, 45], "600 K": [491, 296, 127, 70], "900 K": [579, 383, 201, 91]}, "seebeck_coefficient_by_axis_microvolt_per_K": {"a": {"300 K": [453, 264, 141, 66], "600 K": [623, 428, 254, 110], "900 K": [703, 506, 315, 141]}, "c": {"300 K": [459, 270, 150, 68], "600 K": [634, 438, 263, 111], "900 K": [709, 512, 320, 141]}}, "conductivity_over_relaxation_time_1e18_per_ohm_m_s": {"300 K": [0.039, 0.38, 3.3, 32], "600 K": [0.034, 0.34, 3.3, 31], "900 K": [0.032, 0.31, 3.1, 29]}, "conductivity_over_relaxation_time_by_axis_1e18_per_ohm_m_s": {"a": {"300 K": [0.04, 0.39, 3.3, 31], "600 K": [0.033, 0.33, 3.2, 30], "900 K": [0.031, 0.31, 3.0, 28]}, "c": {"300 K": [0.038, 0.38, 3.4, 35], "600 K": [0.035, 0.35, 3.4, 34], "900 K": [0.033, 0.33, 3.3, 32]}}, "undoped_seebeck_coefficient_microvolt_per_K": {"900 K": 754}, "undoped_seebeck_coefficient_with_scattering_by_density_of_states_microvolt_per_K": {"900 K": 836}, "undoped_seebeck_coefficient_by_axis_microvolt_per_K": {"a": {"900 K": 748}, "c": {"900 K": 765}}, "undoped_conductivity_over_relaxation_time_1e18_per_ohm_m_s": {"900 K": 0.0015}, "undoped_conductivity_over_relaxation_time_by_axis_1e18_per_ohm_m_s": {"a": {"900 K": 0.0014}, "c": {"900 K": 0.0016}}, "undoped_carriers_of_each_sign_per_cm3": {"900 K": 4.2e+16}, "fermi_level_below_the_valence_band_top_eV": {"300 K": [-0.07, -0.01, 0.09, 0.25], "600 K": [-0.21, -0.09, 0.04, 0.23], "900 K": [-0.39, -0.22, -0.03, 0.21]}, "conductivity_mass_in_electron_masses": {"300 K": [0.72, 0.73, 0.85, 0.88], "600 K": [0.83, 0.84, 0.87, 0.91], "900 K": [0.9, 0.9, 0.91, 0.97]}, "seebeck_mass_in_electron_masses": {"300 K": [0.74, 0.77, 1.2, 2.3], "600 K": [1.4, 1.4, 1.7, 2.0], "900 K": [1.7, 1.7, 1.8, 1.9]}, "highest_power_factor_over_relaxation_time_1e10_W_per_m_K2_s": {"300 K": 16, "600 K": 39, "900 K": 59}, "doping_at_that_power_factor_per_cm3": {"300 K": 7e+20, "600 K": 7e+20, "900 K": 8e+20}, "seebeck_coefficient_at_that_power_factor_microvolt_per_K": {"300 K": 84, "600 K": 133, "900 K": 158}, "with_a_coefficient_of_at_least_100_microvolt_per_K": {"highest_power_factor_over_relaxation_time_1e10_W_per_m_K2_s": {"300 K": 15}, "doping_at_that_power_factor_per_cm3": {"300 K": 4e+20}, "seebeck_coefficient_at_that_power_factor_microvolt_per_K": {"300 K": 101}}, "gap_of_these_bands_eV": 1.53}, "structure": {"cell": {"a": 8.378, "c": 10.852}, "sites": [["Ag", "9b", 0.1674, 0.8326, 0], ["V", "3a", 0, 0, 0.1655], ["Se", "9b", 0.1562, 0.8438, 0.2374], ["S", "3a", 0, 0, 0.9614]], "relaxed_in": "r²SCAN+rVV10", "starting_structure": "a calculated one from the Open Quantum Materials Database"}, "ground_state": {"method": "r²SCAN+rVV10", "program": "dft", "energy_above_hull_meV_per_atom": 92, "magnetic_order": "none"}, "notes_on_the_results": {"notes": ["The bands are r²SCAN's, corrected by a fit to HSE06's own levels at 48 k-points. Near the edges the fit misses a point that is left out of it by about 10 meV, on average.", "The bands have a gap of 1.53 eV, against a gap of 0.75 eV in r²SCAN with spin–orbit coupling.", "Within 0.3 eV of their top, the valence bands have maxima at the zone-boundary point k = (0, 0, 1.5) (one valley), at the zone-boundary point k = (0, 0, 1.5) (one valley, 0.11 eV lower) and at the zone-boundary point k = (0, 0, 1.5) (one valley, 0.13 eV lower). Here k is in the reciprocal axes of the conventional cell. Near the conduction band's bottom the fit misses one of HSE06's own levels by 63 meV. Valleys with a barrier of under 15 meV between them count as one.", "The undoped values hang on the gap, and the coefficient above all on the assumption that electrons and holes have the same relaxation time. At 900 K they hold only for a perfect crystal, since a real one's defects can outnumber so few carriers. At 900 K the coefficient can be tens of μV/K off, since the sums count no state over 18 kT from the Fermi level. At 300 and 600 K the gap is too wide for the sums to give them.", "The highest power factor is sought among the dopings of 10¹⁷ to 10²¹ per cm³ that give the coefficient the carriers' own sign, and leave the Fermi level within 0.5 eV of the gap. At 300 K its coefficient is under 100 μV/K in size, so the carriers' own conduction of heat would leave a poor thermoelectric."]}, "run_times": {"this_property": ["r²SCAN single point, 2 runs (8 atoms): 10 s (54 k-points) and 15 s (196 k-points) on 4 vCPUs (AMD EPYC).", "r²SCAN single point with band energies, 3 runs (8 atoms, 108 k-points): from 9 s (bands at 8 k-points) to 44 s (bands at 26 k-points) on 4 vCPUs, summing to 85 s.", "r²SCAN+SOC single point with band energies, 6 runs (8 atoms, 108 k-points): from 10 s (bands at 6 k-points) to 37 s (bands at 73 k-points) on 16 vCPUs, summing to 2.5 min.", "Gaussian-process model of a hybrid's correction to the bands, 4 runs: 1 to 2 s each on 4 vCPUs (AMD EPYC), summing to 7 s.", "HSE06+SOC single point with band energies, 3 runs (8 atoms, 3×3×3 k-mesh, light settings): from 3.7 min (bands at 12 k-points) to 7.7 min (bands at 18 k-points) on 16 vCPUs, summing to 17 min.", "BoltzTraP2, band interpolation and Boltzmann transport (8 atoms, 18 bands, 147 irreducible k-points): 8 s on 4 vCPUs (AMD EPYC).", "BoltzTraP2, band interpolation and search for valleys (8 atoms, 18 bands, 147 irreducible k-points): 3 s on 4 vCPUs (AMD EPYC).", "Together these used 5.3 vCPU-hours."]}}